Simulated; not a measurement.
{"formula": "CeFe2GeN", "space_group": "Cmcm", "property": "relaxed structure and formation energy", "method": {"name": "r²SCAN", "program": "dft", "known_error": "On magnetic metals in our tests, it missed measured formation enthalpies by 0.08 eV per atom and volumes by 2% on average. Its competing phases and elements may have used any of our builds. Put on one zero, their energies agreed within 0.13 meV per atom in nine of ten, but about one magnetic run in fifty ended in another state."}, "notes": ["A learned potential took the relaxation's first steps, and DFT finished it. No distortion of lower symmetry was looked for, except any that an order of spins or orbitals brings, so the crystal may be unstable against one.", "The hull is built from a list of measured and predicted phases of these elements, in the same method. Most of those were relaxed by a learned potential and then loosely by DFT, which in a few left the potential's cell as it was.", "In our tests the cohesive energies of 22 transition metals missed by 0.4 eV per atom on average, and a compound carries its elements' errors in proportion.", "The states at the Fermi level are averaged over about 0.1 eV.", "Our list of phases has no other structure of this formula, so none was compared.", "r²SCAN leaves the 4f electron of trivalent Ce at the Fermi level, which can make an insulator a metal. A partly filled 4f shell has several states in r²SCAN, and a calculation can end in one that is up to 0.1 eV per atom above the lowest.", "r²SCAN can give a metal moments that are too large, or that the real one lacks, and can choose the wrong order.", "The moment on Ce is the spin alone, without the orbital moment, which opposes the spin and is usually larger."], "structure": {"cell": {"a": 3.678, "b": 11.083, "c": 7.31}, "sites": [["Ce", "4c", 0, 0.4607, 0.25], ["Fe", "8f", 0, 0.1666, 0.0513], ["Ge", "4c", 0, 0.7337, 0.25], ["N", "4a", 0, 0, 0]], "relaxed_in": "r²SCAN", "before_relaxation": {"source": "a calculated one, made by putting other elements into a structure from the Materials Project or the Crystallography Open Database and relaxing it with the learned potential PET-OMat", "space_group": "Cmcm", "cell": {"a": 3.805, "b": 10.774, "c": 6.861}, "sites": [["Ce", "4c", 0, 0.446, 0.25], ["Fe", "8f", 0, 0.1591, 0.056], ["Ge", "4c", 0, 0.7262, 0.25], ["N", "4a", 0, 0, 0]]}}, "values": {"formation_energy_eV_per_atom": -0.701, "energy_above_hull_meV_per_atom": 20, "cohesive_energy_eV_per_atom": 5.09, "band_gap_eV": 0.0, "states_at_fermi_level_per_eV_per_atom": 0.61, "unenhanced_sommerfeld_coefficient_mJ_per_K2_per_mol_of_atoms": 1.44, "density_g_per_cm3": 7.55, "volume_Å3_per_atom": 14.9, "magnetic_order": "ferrimagnetic", "kind_of_order_is_decided_in_this_method": true, "net_moment_μB_per_formula_unit": 0.87, "dimensions_of_bonding": 3, "is_polar": false, "nearest_neighbours_Å": {"Fe–N": 1.88, "Fe–Ge": 2.46, "Ce–N": 2.63}, "neighbours": {"Ce": "4 N at 2.63 Å, 3 Ge (1 at 3.03 and 2 at 3.12 Å), 10 Fe (4 at 3.20, 4 at 3.27 and 2 at 3.57 Å) and 4 Ce (2 at 3.68 and 2 at 3.76 Å)", "Fe": "1 N at 1.88 Å, 3 Ge at 2.46 Å, 3 Fe (2 at 2.71 and 1 at 2.90 Å) and 4 Ce (2 at 3.20 and 2 at 3.27 Å)", "Ge": "6 Fe at 2.46 Å and 3 Ce (1 at 3.03 and 2 at 3.12 Å)", "N": "2 Fe at 1.88 Å (180° apart) and 4 Ce at 2.63 Å [NFe₂Ce₄ octahedron]"}, "shortest_distances_of_other_pairs_Å": {"Ge–Ge": 3.68}, "lowest_mixture_of_other_formulas": [{"formula": "Fe3Ge", "space_group": "Pm-3m", "share_of_atoms": 0.533, "formation_energy_eV_per_atom": -0.075, "structure_is_from": "the Materials Project"}, {"formula": "CeN", "space_group": "Fm-3m", "share_of_atoms": 0.4, "formation_energy_eV_per_atom": -1.7, "structure_is_from": "the Materials Project"}, {"formula": "Ge", "share_of_atoms": 0.067}], "energy_above_that_mixture_meV_per_atom": 20}, "notes_on_the_results": {"notes": ["Through its 4 N, Ce shares edges with 4 Ce, and corners with 4 Ce (Ce–N–Ce 180°). That count leaves out Fe and Ge.", "The formation energy is relative to fcc Ce, ferromagnetic bcc Fe, diamond Ge and N₂ molecules.", "In its magnetic order, a distortion shifts atoms by up to 0.03 Å, which is averaged out in the structure that is given. Before that averaging, Ce has 4 N (2 at 2.61 and 2 at 2.65 Å)."]}, "run_times": {"relaxation_and_ground_state": ["r²SCAN single point, 3 runs (10 atoms, spin-polarised): from 70 s (72 k-points) to 3.6 min (240 k-points, light settings) on 4 vCPUs (Intel Xeon), summing to 6.0 min.", "r²SCAN single point, 2 runs (spin-polarised, light settings): 68 s (10 atoms, 240 k-points) and 83 s (20 atoms, 120 k-points) on 16 vCPUs (Intel Xeon).", "r²SCAN relaxation, 9 runs (spin-polarised): from 21 s (10 atoms, 288 k-points, 5 steps) to 2.5 min (20 atoms, 144 k-points, 7 steps) on 16 vCPUs, summing to 9.0 min.", "r²SCAN single point, 7 runs (10 atoms, light settings): from 16 s (240 k-points) to 61 s (240 k-points, spin-polarised) on 4 vCPUs (Intel Xeon), summing to 4.1 min.", "r²SCAN single point, 20 runs (spin-polarised): from 12 s (10 atoms, 240 k-points, light settings) to 64 s (20 atoms, 300 k-points) on 16 vCPUs, summing to 9.9 min.", "r²SCAN single point with band energies, 2 runs (20 atoms, 300 k-points, spin-polarised): 70 s (bands at 50 k-points) and 2.1 min (bands at 165 k-points) on 16 vCPUs (Intel Xeon).", "Together these used 7.3 vCPU-hours."]}}